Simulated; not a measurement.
{"formula": "LiGa4AlTe8", "space_group": "P-42m", "property": "relaxed structure and formation energy", "method": {"name": "r²SCAN+rVV10", "program": "dft"}, "notes": ["A learned potential took the relaxation's first steps, and DFT finished it. No distortion of lower symmetry was looked for, except any that an order of spins or orbitals brings, so the crystal may be unstable against one.", "The values with spin–orbit coupling rest on a further run, with no atom moved. All the others leave it out.", "The hull is built from a list of measured and predicted phases of these elements, in the same method. Most of those were relaxed by a learned potential and then loosely by DFT, which in a few left the potential's cell as it was.", "A label such as Te1 counts that element's sites, in the structure's order.", "Our list of phases has no other structure of this formula, so none was compared.", "Without spin–orbit coupling, a narrow gap in r²SCAN+rVV10 of a compound of Sb, Te, Hg or Tl can be too wide as well as too narrow."], "structure": {"cell": {"a": 5.918, "c": 12.246}, "sites": [["Li", "1a", 0, 0, 0], ["Ga", "4m", 0, 0.5, 0.2501], ["Al", "1b", 0.5, 0.5, 0.5], ["Te", "4n", 0.2317, 0.2317, 0.3871], ["Te", "4n", 0.2659, 0.2659, 0.8749]], "relaxed_in": "r²SCAN+rVV10", "before_relaxation": {"source": "a calculated one, made by putting other elements into a structure from the Materials Project or the Crystallography Open Database and relaxing it with the learned potential PET-OMat", "space_group": "P-42m", "cell": {"a": 6.05, "c": 12.31}, "sites": [["Li", "1a", 0, 0, 0], ["Ga", "4m", 0, 0.5, 0.2511], ["Al", "1b", 0.5, 0.5, 0.5], ["Te", "4n", 0.2323, 0.2323, 0.3887], ["Te", "4n", 0.2655, 0.2655, 0.874]]}}, "values": {"formation_energy_eV_per_atom": -0.49, "energy_above_hull_meV_per_atom": 19, "cohesive_energy_eV_per_atom": 3.17, "band_gap_eV": 0.72, "gap_is_direct": false, "least_direct_gap_eV": 0.79, "density_g_per_cm3": 5.16, "volume_Å3_per_atom": 30.64, "magnetic_order": "none", "formation_energy_with_spin_orbit_eV_per_atom": -0.482, "band_gap_with_spin_orbit_eV": 0.63, "least_direct_gap_with_spin_orbit_eV": 0.63, "dimensions_of_bonding": 3, "is_polar": false, "nearest_neighbours_Å": {"Ga–Te": 2.6, "Al–Te": 2.64, "Li–Te": 2.7}, "neighbours": {"Li": "4 Te at 2.70 Å [LiTe₄ tetrahedron]", "Ga": "4 Te (2 at 2.60 and 2 at 2.69 Å) [GaTe₄ tetrahedron, angles 103 to 112°]", "Al": "4 Te at 2.64 Å [AlTe₄ tetrahedron, angles 106 to 117°]", "Te1": "1 Al at 2.64 Å and 2 Ga at 2.69 Å", "Te2": "2 Ga at 2.60 Å and 1 Li at 2.70 Å"}, "lowest_mixture_of_other_formulas": [{"formula": "Ga2Te3", "space_group": "Cc", "share_of_atoms": 0.714, "formation_energy_eV_per_atom": -0.382, "structure_is_from": "the Materials Project"}, {"formula": "LiAlTe2", "space_group": "I-42d", "share_of_atoms": 0.286, "formation_energy_eV_per_atom": -0.826, "structure_is_from": "the Materials Project"}], "energy_above_that_mixture_meV_per_atom": 19}, "notes_on_the_results": {"notes": ["Through its 4 Te, Li shares corners with 8 Ga. Through its 4 Te, Ga shares corners with 2 Li, 4 Ga (Ga–Te–Ga 102 to 107°) and 2 Al. Through its 4 Te, Al shares corners with 8 Ga.", "The formation energy is relative to bcc Li, α-Ga, fcc Al and trigonal Te.", "No moments survive from a start with parallel spins.", "The band gap is indirect, from A to Γ. The least direct gap lies at M."], "on_the_method": {"known_error": "On compounds with a large volume per atom in our tests, it missed measured formation enthalpies by 0.06 eV per atom and volumes by 1.7% on average. Its competing phases and elements may have used any of our builds. Put on one zero, their energies agreed within 0.13 meV per atom in nine of ten, but about one magnetic run in fifty ended in another state."}}, "run_times": {"relaxation_and_ground_state": ["The learned potential PET-MAD, first guess at the structure, which DFT may not use (14 atoms): 11 s on 4 vCPUs (Intel Xeon).", "r²SCAN+rVV10 single point, 3 runs (14 atoms): from 18 s (32 k-points) to 35 s (100 k-points) on 4 vCPUs (Intel Xeon), summing to 88 s.", "r²SCAN+rVV10 relaxation (14 atoms, 75 k-points, 7 steps): 20 s on 16 vCPUs (Intel Xeon).", "r²SCAN+rVV10 single point with band energies, 2 runs (14 atoms, 64 k-points): 14 s (bands at 59 k-points) and 20 s (bands at 17 k-points) on 16 vCPUs.", "r²SCAN+rVV10 single point with band energies, 4 runs (14 atoms, 64 k-points, bands at 6 k-points): 26 to 44 s each on 4 vCPUs (Intel Xeon), summing to 2.1 min.", "r²SCAN+rVV10+SOC single point with band energies (14 atoms, 32 k-points, bands at 11 k-points): 12 s on 16 vCPUs (AMD EPYC).", "Together these used 33 vCPU-minutes."]}}